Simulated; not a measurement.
{"material": "amorphous Ti₀.₇Al₀.₃O₁.₃₅N₀.₃₄ on Si", "family": "amorphous insulators on silicon, germanium and other cubic channels", "design": {"channel": "Si", "host": "Ti", "guest": "Al", "share": 0.3, "nitrogen": 0.2}, "what": "one periodic stack of amorphous Ti₀.₇Al₀.₃O₁.₃₅N₀.₃₄ and Si(001), with two interfaces", "formula": "Al14Ti32N18O74Si88", "method": "A stack is periodic, with two abrupt interfaces on Si(001), and has no native oxide, interlayer, hydrogen or fixed charge. The insulator has just enough extra anions to take the electrons of the faces' cut bonds. The insulator was melted and quenched between the faces by the learned potential PET-MAD, with every mass set to 25 u, under restraints that keep the channel whole, its back bonds free of anions, the anions apart and the film unpolarised. Then r²SCAN relaxed it for up to about eight steps at one k-point, with the channel's inner planes held, and lined up the two sides by the potentials at their atoms. The insulator's edges are medians over 6 cells of the glass alone, which PET-MAD quenched and r²SCAN relaxed. They are from PBE0 with 1/ε∞ of exact exchange, in one snapshot of PET-MAD's zero-point and 300 K vibrations. The channel's edges are HSE06's at r²SCAN's lattice, with the valence edge raised as spin–orbit coupling raises r²SCAN's. The code is our DFT code, but for the channel's lattice and spin–orbit shift and the glass's ε∞, which are VASP's.", "check_against_measurements": {"summary": "This method failed its check, against internal photoemission from one group on 12 channels and photoemission from seven groups on silicon. Between channels, a change in the insulator's conduction edge over the channel's valence edge was 0.68 eV off (root mean square), where 0.5 was allowed and predicting no change gives 0.70. A change of insulator was 0.69 eV off for electrons, against 0.64, and 0.87 for holes, against 0.92. Without silica, both were about twice as far off as predicting no change. Against internal photoemission, the conduction edges of insulators other than silica lay 0.5 eV too low on silicon, on average, and 0.5 eV too high on germanium. Barriers for holes were 0.7 eV too high on average, and Al₂O₃'s and HfO₂'s on silicon 0.9 to 2.3 eV too high. Nine of the alloy channels weren't compared, SiGe among them. The channel's gap, which the barrier for electrons subtracts, is unchecked, as are the density, the permittivity and the bonds.", "properties": {}}, "caveats": ["The potential feels no long-range field, and it sets where the ions near the interface end up, and so the interface's dipole. Melting eight pairs again in r²SCAN moved their mean barriers by up to 0.7 eV, and the standard errors leave that out.", "A stack has a gap if r²SCAN gives it over 0.3 eV at its one k-point. The others are averaged in, and the mean is unsound if they are the majority.", "By our own rule, a cell is partly crystallised if its cations' strongest Bragg peak is over half a perfect crystal's. Glassy ones have 0.15 to 0.4 of it, and some lie between.", "The hybrid's gaps of these glasses can miss those of real films by about 2 eV either way. Silica's is 9.9 eV against a measured 8.9 (Afanas'ev and Stesmans, 2000)."], "against_photoemission": "This very pair wasn't compared. In the check's TiO₂ on Si, the barrier for holes is 1.13 eV above one group's measured value. Nitrogen moves the valence edge, and this design may miss by another amount.", "this_stack": {"electron_barrier_ev": null, "hole_barrier_ev": null, "r2scan_gap_at_one_k_point_ev": 0.059}, "mean_of_all_stacks": {"electron_barrier_ev": null, "hole_barrier_ev": null, "percent_with_a_gap": 0.0}, "partly_crystallised": false, "strongest_bragg_peak_of_the_cations": 0.132, "mean_atom_of_the_channel_faces": {"bonds_to_insulator_anions": 1.875, "bonds_to_insulator_cations": 0.125, "bonds_along_the_face": 0.125, "share_with_under_four_bonds": 0.0}, "largest_force_left_ev_angstrom": 0.048, "quench_ps": 13.8, "structure_from_learned_potential": {"lattice_angstrom": [[10.88, 0.0, 0.0], [0.0, 10.88, 0.0], [0.0, 0.0, 31.0]], "sites_fractional": [["Si", 0.9864, 0.9836, 0.4502], ["Si", 0.2798, 0.2832, 0.4412], ["Si", 0.016, 0.5316, 0.4419], ["Si", 0.2169, 0.7467, 0.4479], ["Si", 0.5264, 0.0229, 0.4421], ["Si", 0.7252, 0.2344, 0.4346], ["Si", 0.4875, 0.4823, 0.4301], ["Si", 0.7817, 0.7704, 0.4357], ["Si", 0.1263, 0.3826, 0.3995], ["Si", 0.3754, 0.1253, 0.3987], ["Si", 0.1245, 0.8844, 0.3988], ["Si", 0.363, 0.6354, 0.3994], ["Si", 0.6217, 0.3692, 0.3877], ["Si", 0.8796, 0.1217, 0.3996], ["Si", 0.6271, 0.8777, 0.3973], ["Si", 0.8793, 0.6245, 0.3916], ["Si", 0.0017, 0.2516, 0.3547], ["Si", 0.2503, 0.0028, 0.3533], ["Si", 0.0056, 0.756, 0.3514], ["Si", 0.2489, 0.5047, 0.3527], ["Si", 0.4937, 0.2427, 0.3491], ["Si", 0.7545, 0.0004, 0.3524], ["Si", 0.4973, 0.7513, 0.3539], ["Si", 0.7506, 0.5007, 0.3495], ["Si", 0.125, 0.125, 0.3071], ["Si", 0.375, 0.375, 0.3071], ["Si", 0.125, 0.625, 0.3071], ["Si", 0.375, 0.875, 0.3071], ["Si", 0.625, 0.125, 0.3071], ["Si", 0.875, 0.375, 0.3071], ["Si", 0.625, 0.625, 0.3071], ["Si", 0.875, 0.875, 0.3071], ["Si", 0.0, 0.0, 0.2632], ["Si", 0.25, 0.25, 0.2632], ["Si", 0.0, 0.5, 0.2632], ["Si", 0.25, 0.75, 0.2632], ["Si", 0.5, 0.0, 0.2632], ["Si", 0.75, 0.25, 0.2632], ["Si", 0.5, 0.5, 0.2632], ["Si", 0.75, 0.75, 0.2632], ["Si", 0.125, 0.375, 0.2193], ["Si", 0.375, 0.125, 0.2193], ["Si", 0.125, 0.875, 0.2193], ["Si", 0.375, 0.625, 0.2193], ["Si", 0.625, 0.375, 0.2193], ["Si", 0.875, 0.125, 0.2193], ["Si", 0.625, 0.875, 0.2193], ["Si", 0.875, 0.625, 0.2193], ["Si", 0.0, 0.25, 0.1755], ["Si", 0.25, 0.0, 0.1755], ["Si", 0.0, 0.75, 0.1755], ["Si", 0.25, 0.5, 0.1755], ["Si", 0.5, 0.25, 0.1755], ["Si", 0.75, 0.0, 0.1755], ["Si", 0.5, 0.75, 0.1755], ["Si", 0.75, 0.5, 0.1755], ["Si", 0.125, 0.125, 0.1316], ["Si", 0.375, 0.375, 0.1316], ["Si", 0.125, 0.625, 0.1316], ["Si", 0.375, 0.875, 0.1316], ["Si", 0.625, 0.125, 0.1316], ["Si", 0.875, 0.375, 0.1316], ["Si", 0.625, 0.625, 0.1316], ["Si", 0.875, 0.875, 0.1316], ["Si", 0.001, 0.0047, 0.0855], ["Si", 0.2431, 0.2535, 0.0884], ["Si", 0.0039, 0.5012, 0.0875], ["Si", 0.2582, 0.7413, 0.0867], ["Si", 0.5022, 0.9978, 0.0847], ["Si", 0.7485, 0.2453, 0.086], ["Si", 0.5029, 0.4934, 0.0882], ["Si", 0.7483, 0.7531, 0.0876], ["Si", 0.1229, 0.3753, 0.0412], ["Si", 0.3713, 0.1343, 0.0457], ["Si", 0.1392, 0.8787, 0.0465], ["Si", 0.3804, 0.6062, 0.0414], ["Si", 0.6144, 0.3635, 0.0418], ["Si", 0.8749, 0.1297, 0.0388], ["Si", 0.6227, 0.862, 0.0391], ["Si", 0.8801, 0.6329, 0.0458], ["Si", 0.9612, 0.2965, 0.9934], ["Si", 0.2646, 0.9994, 0.0005], ["Si", 0.0309, 0.7415, 0.0033], ["Si", 0.2886, 0.4498, 0.9963], ["Si", 0.4441, 0.2837, 0.9957], ["Si", 0.7489, 0.9955, 0.9959], ["Si", 0.5373, 0.6853, 0.995], ["Si", 0.7496, 0.4998, 0.0077], ["O", 0.6282, 0.5921, 0.7021], ["O", 0.38, 0.5114, 0.7055], ["O", 0.4306, 0.0691, 0.8811], ["O", 0.8385, 0.501, 0.7362], ["O", 0.8007, 0.7652, 0.7438], ["O", 0.1338, 0.3961, 0.8515], ["Ti", 0.1014, 0.7512, 0.7359], ["Al", 0.2902, 0.3753, 0.7108], ["O", 0.8721, 0.0058, 0.7966], ["Ti", 0.5778, 0.4039, 0.5868], ["O", 0.6345, 0.0747, 0.831], ["O", 0.532, 0.2883, 0.774], ["O", 0.078, 0.7204, 0.547], ["O", 0.4894, 0.9674, 0.4881], ["O", 0.5861, 0.6328, 0.8726], ["Ti", 0.0346, 0.2477, 0.6773], ["O", 0.0202, 0.7778, 0.951], ["O", 0.8422, 0.7091, 0.5583], ["O", 0.6911, 0.5303, 0.803], ["O", 0.3709, 0.2365, 0.6995], ["Ti", 0.5193, 0.5518, 0.6633], ["O", 0.787, 0.277, 0.8014], ["Ti", 0.8441, 0.4503, 0.7889], ["Al", 0.4868, 0.911, 0.7486], ["O", 0.281, 0.9804, 0.5513], ["O", 0.9207, 0.2738, 0.5489], ["Ti", 0.5056, 0.0333, 0.9408], ["O", 0.9333, 0.5553, 0.8222], ["N", 0.024, 0.2684, 0.9446], ["O", 0.2676, 0.881, 0.6336], ["O", 0.4213, 0.9757, 0.796], ["N", 0.0625, 0.9852, 0.5936], ["O", 0.2359, 0.0667, 0.7458], ["O", 0.9084, 0.8135, 0.8698], ["O", 0.8482, 0.629, 0.6577], ["O", 0.197, 0.938, 0.8344], ["Ti", 0.0095, 0.9934, 0.6601], ["O", 0.0559, 0.8748, 0.6983], ["N", 0.0145, 0.0217, 0.8931], ["Ti", 0.5242, 0.96, 0.8485], ["Al", 0.1074, 0.1297, 0.9259], ["N", 0.084, 0.6663, 0.4602], ["Al", 0.3886, 0.2273, 0.8902], ["N", 0.1555, 0.7017, 0.8738], ["O", 0.2509, 0.7194, 0.7049], ["O", 0.0216, 0.5252, 0.9154], ["Ti", 0.4453, 0.921, 0.6392], ["O", 0.9195, 0.375, 0.6662], ["Al", 0.1597, 0.6016, 0.5748], ["O", 0.1269, 0.6176, 0.6324], ["O", 0.4819, 0.7493, 0.7558], ["Ti", 0.4167, 0.368, 0.8045], ["O", 0.644, 0.0776, 0.9723], ["Ti", 0.1242, 0.379, 0.913], ["N", 0.2633, 0.8206, 0.4942], ["Ti", 0.6267, 0.239, 0.8196], ["O", 0.471, 0.866, 0.5782], ["Ti", 0.7566, 0.8855, 0.779], ["N", 0.2405, 0.4782, 0.9436], ["Ti", 0.4751, 0.6942, 0.5827], ["O", 0.4352, 0.5456, 0.7975], ["O", 0.6259, 0.1534, 0.6748], ["O", 0.7129, 0.3002, 0.603], ["Ti", 0.1395, 0.8879, 0.5325], ["O", 0.3063, 0.6639, 0.5867], ["O", 0.1552, 0.0505, 0.9707], ["O", 0.2598, 0.3878, 0.7673], ["O", 0.2365, 0.6961, 0.7822], ["O", 0.9939, 0.3385, 0.7754], ["Al", 0.2655, 0.7172, 0.6456], ["O", 0.4563, 0.7156, 0.952], ["Ti", 0.8727, 0.3224, 0.6065], ["Al", 0.6495, 0.6007, 0.507], ["O", 0.1622, 0.105, 0.6637], ["O", 0.1908, 0.4577, 0.5526], ["O", 0.583, 0.5255, 0.4653], ["Ti", 0.6956, 0.0094, 0.6822], ["O", 0.6101, 0.9014, 0.6525], ["O", 0.7626, 0.6962, 0.4817], ["Ti", 0.0197, 0.9814, 0.8365], ["N", 0.6546, 0.5942, 0.9824], ["O", 0.8326, 0.9278, 0.9604], ["Ti", 0.9473, 0.6708, 0.5066], ["N", 0.9638, 0.1384, 0.716], ["Ti", 0.027, 0.1219, 0.5588], ["O", 0.6416, 0.8217, 0.8157], ["Al", 0.9375, 0.8907, 0.9207], ["Ti", 0.2553, 0.777, 0.8361], ["Ti", 0.2381, 0.0434, 0.606], ["O", 0.5229, 0.6846, 0.5277], ["O", 0.6253, 0.1326, 0.4516], ["O", 0.1361, 0.6366, 0.9948], ["Ti", 0.3624, 0.6386, 0.747], ["O", 0.4371, 0.3491, 0.5552], ["O", 0.7828, 0.301, 0.4752], ["Al", 0.488, 0.2242, 0.6581], ["N", 0.7239, 0.4851, 0.5447], ["Al", 0.8416, 0.3888, 0.5153], ["O", 0.5781, 0.8988, 0.9027], ["O", 0.8849, 0.8692, 0.4555], ["O", 0.4117, 0.9606, 0.7024], ["Al", 0.398, 0.8914, 0.5238], ["N", 0.5007, 0.3162, 0.8546], ["O", 0.3875, 0.385, 0.4502], ["O", 0.9312, 0.4904, 0.5988], ["Ti", 0.9905, 0.5372, 0.6616], ["O", 0.4339, 0.7119, 0.6503], ["N", 0.0365, 0.0108, 0.504], ["Ti", 0.785, 0.5927, 0.5908], ["O", 0.2375, 0.2541, 0.4905], ["N", 0.3944, 0.9637, 0.973], ["O", 0.9669, 0.1843, 0.6237], ["Al", 0.7801, 0.6328, 0.7109], ["Al", 0.3043, 0.0857, 0.6946], ["O", 0.1497, 0.3724, 0.6842], ["O", 0.8517, 0.401, 0.9872], ["O", 0.8468, 0.9773, 0.6595], ["Ti", 0.2619, 0.0688, 0.8005], ["Ti", 0.1409, 0.3113, 0.8046], ["O", 0.0315, 0.794, 0.7954], ["Ti", 0.5804, 0.6407, 0.8163], ["O", 0.4556, 0.2222, 0.9456], ["N", 0.3974, 0.0894, 0.6316], ["N", 0.0771, 0.1338, 0.8086], ["Ti", 0.2751, 0.3211, 0.5435], ["O", 0.3049, 0.2236, 0.8203], ["O", 0.0312, 0.6194, 0.7142], ["N", 0.508, 0.384, 0.6414], ["O", 0.1816, 0.1953, 0.5739], ["Ti", 0.137, 0.6245, 0.9332], ["O", 0.645, 0.9636, 0.7414], ["O", 0.4115, 0.7926, 0.8579], ["N", 0.9448, 0.5063, 0.4923], ["Ti", 0.9992, 0.6952, 0.8429], ["Al", 0.5116, 0.7471, 0.902], ["O", 0.2296, 0.2246, 0.9039], ["Ti", 0.9325, 0.1692, 0.7735], ["N", 0.5997, 0.5836, 0.6069]]}, "structure_after_r2scan": {"lattice_angstrom": [[10.88, 0.0, 0.0], [0.0, 10.88, 0.0], [0.0, 0.0, 31.0]], "sites_fractional": [["Si", 0.9884, 0.981, 0.4484], ["Si", 0.2793, 0.2814, 0.4393], ["Si", 0.0146, 0.5292, 0.4403], ["Si", 0.2181, 0.7405, 0.4445], ["Si", 0.5264, 0.0196, 0.4422], ["Si", 0.7242, 0.2321, 0.4349], ["Si", 0.4866, 0.4812, 0.4302], ["Si", 0.7819, 0.7707, 0.4358], ["Si", 0.1258, 0.3802, 0.3984], ["Si", 0.3756, 0.1225, 0.3988], ["Si", 0.1257, 0.8822, 0.3974], ["Si", 0.3644, 0.6317, 0.3977], ["Si", 0.6235, 0.3696, 0.3885], ["Si", 0.8796, 0.1216, 0.3995], ["Si", 0.6271, 0.8763, 0.3971], ["Si", 0.8778, 0.6238, 0.3916], ["Si", 0.0006, 0.2503, 0.3539], ["Si", 0.2507, 0.0026, 0.3526], ["Si", 0.0042, 0.7545, 0.351], ["Si", 0.2487, 0.5029, 0.3518], ["Si", 0.4944, 0.2432, 0.3497], ["Si", 0.7541, 0.9999, 0.3524], ["Si", 0.4981, 0.7506, 0.3532], ["Si", 0.7501, 0.5002, 0.3493], ["Si", 0.125, 0.125, 0.3071], ["Si", 0.375, 0.375, 0.3071], ["Si", 0.125, 0.625, 0.3071], ["Si", 0.375, 0.875, 0.3071], ["Si", 0.625, 0.125, 0.3071], ["Si", 0.875, 0.375, 0.3071], ["Si", 0.625, 0.625, 0.3071], ["Si", 0.875, 0.875, 0.3071], ["Si", 0.0, 0.0, 0.2632], ["Si", 0.25, 0.25, 0.2632], ["Si", 0.0, 0.5, 0.2632], ["Si", 0.25, 0.75, 0.2632], ["Si", 0.5, 0.0, 0.2632], ["Si", 0.75, 0.25, 0.2632], ["Si", 0.5, 0.5, 0.2632], ["Si", 0.75, 0.75, 0.2632], ["Si", 0.125, 0.375, 0.2193], ["Si", 0.375, 0.125, 0.2193], ["Si", 0.125, 0.875, 0.2193], ["Si", 0.375, 0.625, 0.2193], ["Si", 0.625, 0.375, 0.2193], ["Si", 0.875, 0.125, 0.2193], ["Si", 0.625, 0.875, 0.2193], ["Si", 0.875, 0.625, 0.2193], ["Si", 0.0, 0.25, 0.1755], ["Si", 0.25, 0.0, 0.1755], ["Si", 0.0, 0.75, 0.1755], ["Si", 0.25, 0.5, 0.1755], ["Si", 0.5, 0.25, 0.1755], ["Si", 0.75, 0.0, 0.1755], ["Si", 0.5, 0.75, 0.1755], ["Si", 0.75, 0.5, 0.1755], ["Si", 0.125, 0.125, 0.1316], ["Si", 0.375, 0.375, 0.1316], ["Si", 0.125, 0.625, 0.1316], ["Si", 0.375, 0.875, 0.1316], ["Si", 0.625, 0.125, 0.1316], ["Si", 0.875, 0.375, 0.1316], ["Si", 0.625, 0.625, 0.1316], ["Si", 0.875, 0.875, 0.1316], ["Si", 0.0011, 0.0043, 0.0857], ["Si", 0.2428, 0.2538, 0.0885], ["Si", 0.0039, 0.5017, 0.0875], ["Si", 0.2564, 0.7427, 0.087], ["Si", 0.5014, 0.9981, 0.0851], ["Si", 0.7499, 0.2443, 0.0858], ["Si", 0.5031, 0.4943, 0.0882], ["Si", 0.7476, 0.7526, 0.0878], ["Si", 0.1227, 0.3764, 0.0411], ["Si", 0.3715, 0.1349, 0.046], ["Si", 0.1385, 0.8795, 0.0462], ["Si", 0.3773, 0.6073, 0.0423], ["Si", 0.6123, 0.3614, 0.0427], ["Si", 0.8751, 0.1278, 0.0383], ["Si", 0.6229, 0.863, 0.0396], ["Si", 0.882, 0.6357, 0.0466], ["Si", 0.9612, 0.2967, 0.9949], ["Si", 0.265, 0.0009, 0.0013], ["Si", 0.0307, 0.7422, 0.0034], ["Si", 0.2874, 0.4519, 0.9971], ["Si", 0.4432, 0.2866, 0.9973], ["Si", 0.7468, 0.9952, 0.9962], ["Si", 0.5357, 0.6876, 0.9965], ["Si", 0.7523, 0.4983, 0.0097], ["O", 0.6292, 0.5888, 0.7006], ["O", 0.3784, 0.5112, 0.7048], ["O", 0.4258, 0.0731, 0.8821], ["O", 0.8395, 0.5038, 0.7365], ["O", 0.7983, 0.7678, 0.7411], ["O", 0.1345, 0.4005, 0.8517], ["Ti", 0.0997, 0.7542, 0.7338], ["Al", 0.2856, 0.3779, 0.7104], ["O", 0.8673, 0.0079, 0.7976], ["Ti", 0.5792, 0.4012, 0.5845], ["O", 0.6247, 0.0817, 0.8306], ["O", 0.5273, 0.2938, 0.7747], ["O", 0.0819, 0.7173, 0.5447], ["O", 0.4917, 0.9626, 0.4883], ["O", 0.5824, 0.6363, 0.8718], ["Ti", 0.0307, 0.2468, 0.6785], ["O", 0.0187, 0.7788, 0.9508], ["O", 0.8477, 0.705, 0.5585], ["O", 0.6854, 0.5313, 0.8021], ["O", 0.3647, 0.2388, 0.6977], ["Ti", 0.5194, 0.5451, 0.6627], ["O", 0.7805, 0.2813, 0.802], ["Ti", 0.8393, 0.453, 0.7894], ["Al", 0.4851, 0.9159, 0.7488], ["O", 0.288, 0.9598, 0.5513], ["O", 0.9234, 0.2704, 0.5482], ["Ti", 0.5029, 0.0352, 0.9422], ["O", 0.9259, 0.555, 0.8244], ["N", 0.0228, 0.2714, 0.9452], ["O", 0.2707, 0.8809, 0.6339], ["O", 0.4146, 0.9757, 0.7962], ["N", 0.062, 0.9847, 0.5921], ["O", 0.2283, 0.0706, 0.7457], ["O", 0.9108, 0.8217, 0.8685], ["O", 0.8493, 0.6229, 0.6564], ["O", 0.1879, 0.9388, 0.8336], ["Ti", 0.0077, 0.9939, 0.6558], ["O", 0.0545, 0.8753, 0.6954], ["N", 0.0124, 0.0253, 0.8947], ["Ti", 0.5163, 0.965, 0.8497], ["Al", 0.1065, 0.1331, 0.9274], ["N", 0.0848, 0.6629, 0.4591], ["Al", 0.3863, 0.2315, 0.8931], ["N", 0.1532, 0.7007, 0.8716], ["O", 0.2496, 0.7208, 0.7035], ["O", 0.0218, 0.527, 0.9158], ["Ti", 0.4453, 0.926, 0.6401], ["O", 0.9175, 0.3741, 0.6654], ["Al", 0.1639, 0.6002, 0.573], ["O", 0.1304, 0.6148, 0.6305], ["O", 0.4816, 0.7533, 0.754], ["Ti", 0.4097, 0.3711, 0.8046], ["O", 0.6419, 0.079, 0.973], ["Ti", 0.1218, 0.3813, 0.9137], ["N", 0.2711, 0.8122, 0.4906], ["Ti", 0.6204, 0.2451, 0.8207], ["O", 0.4788, 0.8663, 0.5819], ["Ti", 0.756, 0.8842, 0.7786], ["N", 0.241, 0.4803, 0.9434], ["Ti", 0.4766, 0.6953, 0.5856], ["O", 0.4318, 0.5498, 0.7964], ["O", 0.622, 0.1504, 0.6739], ["O", 0.7148, 0.2993, 0.6008], ["Ti", 0.1527, 0.8784, 0.5278], ["O", 0.307, 0.6707, 0.5833], ["O", 0.1561, 0.0531, 0.9713], ["O", 0.2549, 0.3894, 0.7665], ["O", 0.2372, 0.7048, 0.7807], ["O", 0.9887, 0.3414, 0.7768], ["Al", 0.2639, 0.7171, 0.6448], ["O", 0.4586, 0.713, 0.9523], ["Ti", 0.8753, 0.316, 0.6059], ["Al", 0.6415, 0.61, 0.5075], ["O", 0.1594, 0.1032, 0.6626], ["O", 0.1923, 0.4531, 0.553], ["O", 0.5682, 0.5302, 0.4686], ["Ti", 0.6955, 0.009, 0.683], ["O", 0.6076, 0.8973, 0.6563], ["O", 0.7594, 0.6968, 0.4817], ["Ti", 0.0142, 0.985, 0.8388], ["N", 0.654, 0.594, 0.9865], ["O", 0.8258, 0.9268, 0.9593], ["Ti", 0.9489, 0.668, 0.5047], ["N", 0.9568, 0.1447, 0.7179], ["Ti", 0.029, 0.1165, 0.5539], ["O", 0.6409, 0.8222, 0.8147], ["Al", 0.9351, 0.8915, 0.9213], ["Ti", 0.254, 0.7803, 0.8357], ["Ti", 0.2383, 0.0381, 0.6032], ["O", 0.5175, 0.7093, 0.5267], ["O", 0.6241, 0.1304, 0.4515], ["O", 0.1338, 0.6359, 0.9943], ["Ti", 0.3623, 0.6423, 0.7462], ["O", 0.4391, 0.347, 0.5529], ["O", 0.7783, 0.2982, 0.4764], ["Al", 0.4847, 0.2229, 0.6576], ["N", 0.7199, 0.4885, 0.5437], ["Al", 0.8396, 0.3892, 0.5149], ["O", 0.5757, 0.9019, 0.9022], ["O", 0.8868, 0.8673, 0.456], ["O", 0.4074, 0.9657, 0.703], ["Al", 0.4155, 0.8638, 0.5221], ["N", 0.4916, 0.3212, 0.855], ["O", 0.3866, 0.3825, 0.449], ["O", 0.9317, 0.4839, 0.5971], ["Ti", 0.9956, 0.5324, 0.661], ["O", 0.4305, 0.7017, 0.6493], ["N", 0.0438, 0.0097, 0.502], ["Ti", 0.7896, 0.5901, 0.5907], ["O", 0.2351, 0.2539, 0.489], ["N", 0.3918, 0.9605, 0.9722], ["O", 0.9659, 0.1798, 0.6254], ["Al", 0.7807, 0.632, 0.7095], ["Al", 0.2976, 0.0875, 0.6948], ["O", 0.1447, 0.3774, 0.6834], ["O", 0.8509, 0.4005, 0.9878], ["O", 0.8447, 0.9784, 0.6578], ["Ti", 0.2549, 0.0712, 0.8004], ["Ti", 0.1363, 0.3138, 0.8052], ["O", 0.0257, 0.7873, 0.7926], ["Ti", 0.577, 0.644, 0.8157], ["O", 0.4541, 0.2239, 0.9469], ["N", 0.3947, 0.0899, 0.6298], ["N", 0.0711, 0.1381, 0.8099], ["Ti", 0.2767, 0.3175, 0.5417], ["O", 0.3005, 0.2249, 0.8184], ["O", 0.0319, 0.62, 0.7118], ["N", 0.5078, 0.3814, 0.6396], ["O", 0.1859, 0.1856, 0.5699], ["Ti", 0.1377, 0.6257, 0.9332], ["O", 0.6437, 0.9675, 0.7424], ["O", 0.4089, 0.7977, 0.8587], ["N", 0.9442, 0.5036, 0.4908], ["Ti", 0.9957, 0.6972, 0.8416], ["Al", 0.5098, 0.7501, 0.9024], ["O", 0.2271, 0.2264, 0.9036], ["Ti", 0.9254, 0.1732, 0.7755], ["N", 0.5983, 0.5807, 0.6051]]}, "definitions": "The barrier for holes is the channel's valence edge less the insulator's, and that for electrons is the insulator's conduction edge less the channel's. By our own rule, the glass's valence edge passes over one filled level for every 20 anions, which in oxides usually puts it 0.2 to 0.7 eV under the highest, and with nitrogen can put it further. Its conduction edge passes over up to as many empty levels that are spread over fewer than ten atoms.", "notes_on_the_results": {"why_null": "Most of this design's stacks have no gap, so charge can cross their interfaces and pin the line-up. The mean barriers are left null, as are those of each stack with no gap."}, "run_times": ["r²SCAN and HSE06 on the channel's crystal in our DFT code (8 atoms): 26 s on 16 vCPUs (Intel Xeon).", "melt, quench and vibrations of the glass with PET-MAD, 6 runs (110 atoms): 1,560 to 2,005 s each on 4 vCPUs (AMD EPYC).", "r²SCAN relaxation of the glass in our DFT code, 6 runs (110 atoms): 157 to 852 s each on 16 vCPUs (AMD EPYC).", "levels of the glass in our DFT code, once with HSE06 and twice with dielectric-dependent PBE0, 6 runs (110 atoms): 272 to 704 s each on 16 vCPUs (AMD EPYC, Intel Xeon).", "melt and quench of the insulator on the channel with PET-MAD, 10 runs (226 atoms): 1,155 to 1,613 s each on 16 vCPUs (AMD EPYC).", "r²SCAN relaxation of the stack in our DFT code, 10 runs (226 atoms): 199 to 655 s each on 16 vCPUs (AMD EPYC, Intel Xeon)."]}